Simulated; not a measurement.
{"formula": "K2CaThS4", "space_group": "P2/m", "property": "Bader charges", "method": {"name": "r²SCAN+rVV10, with Bader's analysis of the density", "program": "our DFT code", "known_error": "In our tests on over 100 crystals, our DFT code's and VASP's mean charges of an element differed by 0.01 e in the median, and by about 0.3 e at most, in perchlorates, where our DFT code's match a calculation with all the electrons."}, "notes": ["A Bader charge is not an oxidation state: in a salt it's usually smaller, and in an alloy it also counts how the atoms share the space.", "Our own script averages the atoms' charges, and gives any maximum of the density on a bond between two like atoms of a non-metal or metalloid to those atoms.", "The values leave out spin–orbit coupling.", "The remaining notes are on the crystal's structure and ground state.", "The gap in r²SCAN+rVV10 is typically 20 to 30% too narrow, by our tests."], "structure": {"cell": {"a": 7.136, "b": 4.186, "c": 7.645, "beta": 108.24}, "sites": [["K", "1a", 0, 0, 0], ["K", "1e", 0.5, 0.5, 0], ["Ca", "1f", 0, 0.5, 0.5], ["Th", "1g", 0.5, 0, 0.5], ["S", "2m", 0.2451, 0, 0.7065], ["S", "2n", 0.2703, 0.5, 0.2907]], "relaxed_in": "r²SCAN+rVV10", "starting_structure": "a calculated one from the Alexandria database"}, "values": {"mean_charges_e": {"K": 0.81, "Ca": 1.53, "Th": 2.37, "S": -1.38}, "mean_basin_volumes_Å3": {"K": 21.1, "Ca": 13.6, "Th": 21.0, "S": 35.0}}, "ground_state": {"method": "r²SCAN+rVV10", "program": "our DFT code", "energy_above_hull_meV_per_atom": 10, "magnetic_order": "none"}, "run_times": {"this_property": ["Our DFT code, r²SCAN+rVV10 single point with Bader charges (8 atoms, 180 k-points): 31 s on 4 vCPUs (Intel Xeon)."]}}